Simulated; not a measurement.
{"formula": "NaLiMgSi", "space_group": "F-43m", "property": "relaxed structure and formation energy", "method": {"name": "r²SCAN", "program": "dft", "known_error": "On alloys and other crystals with few anions or none in our tests, it missed measured formation enthalpies by 0.05 eV per atom and volumes by 1.5% on average. Its competing phases and elements may have used any of our builds. Put on one zero, their energies agreed within 0.13 meV per atom in nine of ten, but about one magnetic run in fifty ended in another state."}, "notes": ["A learned potential took the relaxation's first steps, and DFT finished it. No distortion of lower symmetry was looked for, except any that an order of spins or orbitals brings, so the crystal may be unstable against one.", "The hull is built from a list of measured and predicted phases of these elements, in the same method. Most of those were relaxed by a learned potential and then loosely by DFT, which in a few left the potential's cell as it was.", "The formation energy is relative to bcc Na, bcc Li, hcp Mg and diamond Si.", "Our list of phases has no other structure of this formula, so none was compared."], "caution": "Some of these results are doubtful; see the notes after them.", "structure": {"cell": {"a": 6.619}, "sites": [["Na", "4a", 0, 0, 0], ["Li", "4c", 0.25, 0.25, 0.25], ["Mg", "4d", 0.75, 0.75, 0.75], ["Si", "4b", 0.5, 0.5, 0.5]], "relaxed_in": "r²SCAN", "before_relaxation": {"source": "a calculated one from the Alexandria database", "space_group": "F-43m", "cell": {"a": 6.655}, "sites": [["Na", "4a", 0, 0, 0], ["Li", "4c", 0.25, 0.25, 0.25], ["Mg", "4d", 0.75, 0.75, 0.75], ["Si", "4b", 0.5, 0.5, 0.5]]}}, "values": {"formation_energy_eV_per_atom": -0.138, "energy_above_hull_meV_per_atom": 49, "cohesive_energy_eV_per_atom": 2.4, "band_gap_eV": 0.35, "gap_is_direct": false, "least_direct_gap_eV": 1.81, "density_g_per_cm3": 1.89, "volume_Å3_per_atom": 18.12, "magnetic_order": "none", "dimensions_of_bonding": 3, "is_polar": false, "nearest_neighbours_Å": {"Li–Si": 2.87, "Na–Li": 2.87, "Na–Mg": 2.87}, "neighbours": {"Na": "4 Li at 2.87 Å, 4 Mg at 2.87 Å and 6 Si at 3.31 Å", "Li": "4 Si at 2.87 Å, 4 Na at 2.87 Å and 6 Mg at 3.31 Å", "Mg": "4 Na at 2.87 Å, 4 Si at 2.87 Å and 6 Li at 3.31 Å", "Si": "4 Li at 2.87 Å, 4 Mg at 2.87 Å and 6 Na at 3.31 Å"}, "lowest_mixture_of_other_formulas": [{"formula": "Li2MgSi", "space_group": "P6_3mc", "share_of_atoms": 0.5, "formation_energy_eV_per_atom": -0.28, "structure_is_from": "our own calculations"}, {"formula": "Mg2Si", "space_group": "Fm-3m", "share_of_atoms": 0.188, "formation_energy_eV_per_atom": -0.204, "structure_is_from": "the Materials Project"}, {"formula": "Na", "share_of_atoms": 0.188}, {"formula": "NaSi", "space_group": "C2/c", "share_of_atoms": 0.125, "formation_energy_eV_per_atom": -0.069, "structure_is_from": "the Materials Project"}], "energy_above_that_mixture_meV_per_atom": 49}, "notes_on_the_results": {"notes": ["With a gap as narrow as this crystal's, r²SCAN can put the wrong valley lowest, as it does in Ge.", "No moments survive from a start with parallel spins.", "The band gap is indirect, from Γ to X. The least direct gap lies at Γ.", "In r²SCAN, a gap as narrow as this crystal's is often half the real one, or less."]}, "run_times": {"relaxation_and_ground_state": ["The learned potential PET-MAD, first guess at the structure, which DFT may not use (4 atoms): 12 s on 4 vCPUs (AMD EPYC).", "r²SCAN single point, 4 runs (4 atoms): from 4 s (8×8×8 k-mesh) to 9 s (6×6×6 k-mesh, spin-polarised, light settings) on 4 vCPUs, summing to 23 s.", "r²SCAN relaxation (4 atoms, 6×6×6 k-mesh, 4 steps): 10 s on 4 vCPUs (Intel Xeon).", "r²SCAN single point with band energies, 3 runs (4 atoms, 7×7×7 k-mesh): from 5 s (bands at 72 k-points) to 7 s (bands at 12 k-points) on 4 vCPUs, summing to 17 s.", "Together these used 4.1 vCPU-minutes."]}}